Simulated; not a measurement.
{"material": "amorphous Al₆₁Ti₂₉La₁₀ oxide", "nominal_atomic_percent": {"Al": 23.06, "La": 3.78, "O": 62.19, "Ti": 10.96}, "how_its_cells_were_made": "The learned potential PET-MAD-S 1.6 cooled 6 melts of about 100 atoms (starting temperature 3200 to 3800 K) at 70 to 84 K/ps, with its pressure corrected to DFT's, to 45% of their starting temperature, and then to 300 K in a few ps. VASP, in r²SCAN+rVV10 without spin, then relaxed each glass's atoms and volume at 0 K. Springs kept the hot anions from pairing. So fast a quench leaves more disorder than a real glass has, and the composition may really crystallise or unmix.", "cell": "Number 4 of 6. One cell's values scatter about the glass's.", "atoms_in_the_cell": {"Al": 24, "La": 4, "O": 64, "Ti": 11}, "structure": {"method": "A learned potential's quench, last relaxed in r²SCAN+rVV10 by our DFT code.", "cubic_cell_side_angstrom": 10.434, "positions_angstrom": {"Al": [[8.47, 1.08, 6.13], [0.01, 6.14, 7.3], [6.3, 4.7, 8.77], [10.19, 4.05, 2.63], [6.99, 2.84, 3.53], [2.41, 7.48, 5.85], [8.35, 2.57, 8.56], [7.37, 2.73, 0.72], [10.36, 4.19, 9.8], [5.66, 0.49, 4.41], [1.35, 1.34, 1.43], [0.67, 1.75, 4.38], [5.54, 9.22, 10.35], [0.03, 9.05, 2.11], [1.53, 7.75, 10.11], [8.53, 6.77, 3.43], [4.61, 1.56, 1.64], [5.12, 1.66, 9.18], [1.81, 2.44, 8.89], [0.45, 3.24, 6.62], [4.4, 6.44, 10.0], [1.93, 9.72, 3.95], [6.1, 2.76, 6.37], [2.67, 4.02, 1.07]], "La": [[5.38, 7.61, 4.46], [9.12, 10.07, 9.54], [8.46, 6.51, 0.1], [3.52, 3.91, 4.39]], "O": [[1.62, 1.23, 7.46], [10.4, 8.0, 0.64], [2.39, 0.93, 4.6], [9.64, 7.46, 6.42], [8.68, 3.72, 3.88], [5.61, 10.39, 8.93], [2.25, 7.26, 1.48], [1.53, 8.97, 5.61], [6.21, 5.87, 10.31], [7.28, 6.58, 2.23], [5.89, 2.89, 8.15], [0.84, 8.17, 3.43], [4.79, 7.76, 1.01], [10.02, 5.86, 3.13], [10.15, 3.02, 8.45], [4.93, 5.65, 3.32], [3.93, 5.09, 6.21], [8.16, 7.98, 8.7], [8.39, 1.72, 10.18], [8.9, 8.52, 3.27], [2.71, 9.17, 10.29], [4.69, 10.21, 5.67], [0.4, 2.29, 2.64], [1.69, 10.13, 2.09], [1.05, 1.08, 10.1], [1.93, 3.79, 7.64], [1.38, 3.3, 5.04], [3.51, 8.94, 3.48], [2.97, 2.3, 1.61], [5.1, 7.96, 9.04], [0.17, 0.01, 4.08], [1.58, 3.71, 10.2], [6.72, 3.87, 2.02], [4.58, 5.13, 8.72], [4.62, 10.29, 1.17], [6.33, 3.86, 4.94], [6.44, 9.65, 3.51], [6.48, 8.45, 6.49], [4.03, 7.72, 6.43], [7.54, 1.55, 2.34], [8.73, 9.81, 5.77], [9.6, 4.3, 0.96], [2.51, 6.44, 4.39], [9.95, 1.92, 5.75], [9.47, 10.35, 1.53], [1.66, 6.44, 7.0], [7.19, 9.33, 0.66], [5.16, 1.86, 3.32], [5.66, 2.19, 0.36], [6.93, 1.45, 5.22], [7.88, 3.19, 6.8], [4.08, 5.01, 0.9], [2.67, 6.56, 9.41], [7.71, 3.97, 9.61], [7.19, 5.68, 7.47], [7.75, 6.37, 4.96], [9.89, 4.76, 6.33], [4.34, 2.28, 6.13], [1.65, 4.61, 2.41], [3.32, 9.89, 7.63], [10.21, 5.78, 9.01], [8.25, 0.94, 7.83], [0.81, 8.9, 8.74], [3.4, 1.71, 9.2]], "Ti": [[8.16, 4.56, 5.52], [3.19, 0.87, 6.3], [10.02, 8.94, 5.04], [2.02, 10.23, 8.9], [5.79, 5.45, 1.78], [7.77, 10.11, 2.22], [1.48, 6.47, 2.94], [3.04, 5.27, 7.71], [3.42, 8.84, 1.64], [4.96, 8.96, 7.51], [7.81, 7.37, 7.07]]}}, "density": {"method": "The volume that VASP's r²SCAN+rVV10 gave after the learned potential's quench.", "known_error": "It was 4% from the measured density (root mean square) in 45 oxide glasses and dense films.", "g_per_cm3": 4.03}, "thermal_conductivity": {"method": "Calculated by the harmonic theory of Allen and Feldman, in r²SCAN+rVV10 without spin, by our plane-wave PAW DFT code. That relaxed the cell's atoms again at its volume, to 0.003 eV/Å, and found its force constants by perturbation theory, at 500 eV and Γ. They were interpolated to 4×4×4 wavevectors, with the long-ranged forces of the Born charges. A mode's diffusivity sums its couplings to the others by the heat flux, and we gave that sum's delta function a Gaussian's standard deviation of 1.3 meV, which is four spacings of the lower half of the modes. The modes have Bose–Einstein statistics, and the structure is frozen at every temperature. Anharmonicity, the long free paths of sound waves, any electrons' heat and a film's interfaces are left out.", "known_error": "It usually reads low, and it failed its check on films. For about 55 bulk oxide glasses at room temperature, it gave a median 0.8 of the measured value, and 0.65 to 1.1 for eight in ten. About a quarter of those were measured as diffusivities, which we multiplied by our own heat capacities. For 19 oxide and nitride films the median was 0.8 too, but that range was 0.5 to 1.6, and it predicted the changes between one laboratory's films no better than assuming none. In–Zn and In–Ga–Zn oxides read 0.45 to 0.75, and no oxide of Hf or Zr could be checked. Other temperatures are nearly unchecked, and the cold values can be much lower still, as Si₃N₄'s was at 100 K.", "at_300_k_w_per_m_k": 1.25, "along_x_y_and_z_at_300_k_w_per_m_k": [1.17, 1.22, 1.37], "by_temperature_w_per_m_k": {"100 K": 0.489, "150 K": 0.767, "200 K": 0.98, "250 K": 1.14, "300 K": 1.25, "400 K": 1.39, "500 K": 1.48, "600 K": 1.53}}, "dielectric_response": {"method": "Perturbation theory in r²SCAN+rVV10 by our DFT code, on a shifted 2×2×2 mesh, with the ions' part from the harmonic modes at Γ. One soft mode can dominate that part in a cell.", "known_error": "These weren't themselves checked against measurements. In 356 oxide cells both constants were a median 2% above those of a method in VASP, whose static constant erred by about 25% against measured oxides. That one was 1.6 to 1.8 times too high for five of nine films with much La or Zr, and only 0.4 to 0.6 of the four highest measured constants, those of Nb₂O₅, SrTa₂O₆, LaLuO₃ and a bismuth borate.", "electronic_dielectric_constant": 3.83, "static_dielectric_constant": 15.1, "mean_born_charges_e": {"Al": 3.01, "La": 4.3, "O": -2.17, "Ti": 4.51}}, "run_times": ["r²SCAN+rVV10 relaxation, perturbation theory with a field and Allen–Feldman sums in our DFT code (103 atoms): 442 s on 16 vCPUs (AMD EPYC)."]}